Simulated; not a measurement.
{"material": "amorphous B₄₂Al₃₉Ba₁₉ oxide", "family": "silicate glasses and oxynitrides", "design": {"base": "B", "second": "Al", "second_percent": 39, "third": "Ba", "third_percent": 19, "fourth": null, "fourth_percent": 0, "nitrogen": 0}, "nominal_atomic_percent": {"Al": 16.22, "B": 17.46, "Ba": 7.9, "O": 58.42}, "method": "The learned potential PET-MAD-S 1.6 cooled 6 melts of about 101 atoms (starting temperature 3200 to 4100 K) at 89 to 110 K/ps, with its pressure corrected to DFT's, to 45% of their starting temperature, and then to 300 K in a few ps. r²SCAN+rVV10 then relaxed each glass's atoms and volume at 0 K. Springs kept the hot anions from pairing. So fast a quench leaves more disorder than a real glass has, and the composition may really crystallise or unmix. VASP then calculated the cells in r²SCAN+rVV10 at one k-point, without spin. A cell counts as relaxed if no force is over 0.15 eV/Å. A learned potential proposes how the ions follow a strain or a field, and directions in which it slides are pinned. That can leave one cell's modulus a fifth too high. The moduli are Voigt's averages, an upper bound. Neighbours are counted within 1.32 times the cation's usual distance to its three nearest anions, and their means are over the cations. The mean bond length averages each kind of bond's median. The formation energy is from the elements' crystals and molecules, whose runs had their own cutoff and k-meshes, with no correction. The electrons' responses are plain r²SCAN's. The spectrum is of independent electrons on a finer mesh, with the empty bands raised by HSE06's shift. Tauc's line is fitted where α is 30,000 to 200,000 per cm, and no gap is given where it ends well below the cells' lowest transitions. The index is at 633 nm, from ε∞ in a finite field, with that spectrum's dispersion.", "check_against_measurements": {"summary": "Against measurements on dense films and bulk glasses of oxides and oxynitrides, this method's mean error, and its root-mean-square error in a change, were: density 1% low and 5% (45 cases); Young's modulus 18% low and 21% (29 cases); index 1% high and 3% (34 cases); dielectric constant κ 3% low and 37% (76 cases); Tauc gap 13% low and 23% (31 cases, and 1 with no value). Over amorphous materials of all sorts, they were 1% high and 2% for 50 bond lengths, and 1% high and 13% for 53 coordination numbers. No formation energy or thermal conductivity was compared.", "properties": {"density": {"bar": "met", "least_change_taken_as_resolved": "12%"}, "Young's modulus": {"bar": "missed, with an error in a change of 21% (23% among films), against a bar of 11% and 64% for predicting no change", "least_change_taken_as_resolved": "26%"}, "refractive index": {"bar": "missed, with an error in a change of 4.1% among films, against a bar of 3.5% and 19% for predicting no change", "least_change_taken_as_resolved": "7%"}, "dielectric constant κ": {"bar": "missed, with an error in a change of 37% (45% among films), against a bar of 15% and 90% for predicting no change", "least_change_taken_as_resolved": "57%"}, "Tauc gap": {"bar": "missed, with an error in a change of 23%, against a bar of 9% and 39% for predicting no change", "least_change_taken_as_resolved": "26%"}, "mean bond length": {"bar": "missed, with an error in a change of 2.7% among films, against a bar of 2% and 22% for predicting no change", "least_change_taken_as_resolved": "4%"}, "mean coordination number": {"bar": "missed, with an error in a change of 13% (15% among films), against a bar of 10% and 69% for predicting no change", "least_change_taken_as_resolved": "17%"}}}, "density_g_per_cm3": {"mean": 3.201, "standard_error": 0.051, "cells": 6}, "youngs_modulus_gpa": {"mean": 52.433, "standard_error": 2.506, "cells": 6}, "refractive_index": {"mean": 1.598, "standard_error": 0.014, "cells": 4}, "static_dielectric_constant": {"mean": 7.308, "standard_error": 0.548, "cells": 4}, "tauc_gap_ev": {"mean": 6.218, "standard_error": 0.109, "cells": 4}, "mean_coordination": {"mean": 4.409, "standard_error": 0.03, "cells": 6}, "mean_bond_length_angstrom": {"mean": 2.011, "standard_error": 0.009, "cells": 6}, "formation_energy_ev_per_atom": {"mean": -2.979, "standard_error": 0.01, "cells": 6}, "reuss_lower_bound_on_youngs_modulus_gpa": 43.948, "neighbours": {"Al": {"O": {"number": 4.224, "median_distance_angstrom": 1.77}}, "B": {"O": {"number": 3.009, "median_distance_angstrom": 1.375}}, "Ba": {"O": {"number": 7.875, "median_distance_angstrom": 2.811}}, "O": {"Al": {"number": 1.169, "median_distance_angstrom": 1.77}, "B": {"number": 0.901, "median_distance_angstrom": 1.375}, "Ba": {"number": 1.068, "median_distance_angstrom": 2.811}}}, "spectrum": {"note": "Near and below the gap it includes the defect states that so fast a quench leaves.", "photon_energy_ev": [5.2, 5.7, 6.2, 6.7, 7.2, 7.7, 8.2, 8.7, 9.2], "epsilon_2": [0.001, 0.006, 0.036, 0.114, 0.267, 0.549, 0.935, 1.357, 1.832]}, "notes_on_the_results": {"remarks": ["HSE06's highest filled and lowest empty levels at Γ, which may be a defect's, lie 5.40, 5.82, 5.14, 4.97 eV apart in the cells. It puts the six levels on each side of the gap 1.09 eV further apart, on average, than r²SCAN does.", "Tauc's line is fitted to the cells' mean r²SCAN spectrum of independent electrons, raised by that much, where α is 30,000 to 200,000 cm⁻¹. α first reaches 10,000 cm⁻¹ at 6.45 eV and 100,000 cm⁻¹ at 7.65 eV.", "The cells' own indices are 1.625, 1.616, 1.563, 1.588, and those cells' mean density is 3.197 g/cm³."]}, "run_times": ["melt and quench on the learned potential PET-MAD-S 1.6 (with VASP's single points, to correct its pressure), 6 runs (101 atoms): 6,813 to 8,080 s each on 4 vCPUs (AMD EPYC).", "r²SCAN+rVV10 relaxation in VASP, 6 runs (101 atoms): 291 to 1,175 s each on 16 vCPUs (AMD EPYC, Intel Xeon).", "r²SCAN response to a field in VASP, 4 runs (101 atoms): 963 to 2,046 s each on 16 vCPUs (AMD EPYC).", "r²SCAN response to a field in VASP (again, by damped steps, as the Born charges had missed their sum rule) (101 atoms): 2,017 s on 16 vCPUs (AMD EPYC).", "r²SCAN+rVV10 force constants in VASP, 4 runs (101 atoms): 517 to 756 s each on 16 vCPUs (AMD EPYC, Intel Xeon).", "r²SCAN+rVV10 elastic constants in VASP, 6 runs (101 atoms): 705 to 1,440 s each on 16 vCPUs (AMD EPYC, Intel Xeon).", "HSE06 levels in VASP, 4 runs (101 atoms): 145 to 214 s each on 16 vCPUs (AMD EPYC, Intel Xeon).", "r²SCAN optical spectrum in VASP, 4 runs (101 atoms): 682 to 865 s each on 16 vCPUs (AMD EPYC)."]}